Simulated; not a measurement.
{"formula": "Ni5RhSe8", "space_group": "F-43m", "property": "electric field gradients and quadrupole couplings", "method": {"name": "r²SCAN", "program": "our DFT code", "known_error": "In our tests on 74 crystals, none a known magnet or with a U, 83 quadrupole couplings lay typically 10% from the measured ones, but small ones can be far off, and in four salts with nearly degenerate d orbitals Fe's Mössbauer splittings were mostly 1.6 to 3 times too large."}, "notes": ["The gradients are for atoms at rest. Vzz is the tensor's principal value of largest size. A coupling is the size of eQVzz/h, for the isotope's tabulated quadrupole moment Q (Stone, IAEA, INDC(NDS)-0833, 2021). A site's number counts its element's sites in the structure's order.", "The gradients are those of the magnetic state, whose order, uneven filling of the orbitals or slight distortion can give a site a gradient or an asymmetry that the structure's symmetry forbids. Where it makes a site's atoms differ, the largest is given. An NQR line leaves out the hyperfine field of that order, which would split it."], "caution": "Some of these results are doubtful; see the notes after them.", "structure": {"cell": {"a": 10.002}, "sites": [["Ni", "4a", 0, 0, 0], ["Ni", "16e", 0.6255, 0.6255, 0.6255], ["Rh", "4c", 0.25, 0.25, 0.25], ["Se", "16e", 0.3863, 0.3863, 0.3863], ["Se", "16e", 0.8667, 0.8667, 0.8667]], "relaxed_in": "r²SCAN", "starting_structure": "a calculated one from the Alexandria database"}, "values": {"sites": {"Ni1": {"Vzz_1e21_V_per_m2": 0.0}, "Ni2": {"Vzz_1e21_V_per_m2": -1.78, "asymmetry": 0.0, "Vzz_axis": "along ⟨111⟩", "isotope": "61Ni", "quadrupole_coupling_size_MHz": 6.97, "highest_NQR_line_MHz": 3.49}, "Rh": {"Vzz_1e21_V_per_m2": 0.0}, "Se1": {"Vzz_1e21_V_per_m2": 4.32, "asymmetry": 0.0}, "Se2": {"Vzz_1e21_V_per_m2": 1.87, "asymmetry": 0.0}}}, "ground_state": {"method": "r²SCAN", "program": "our DFT code", "energy_above_hull_meV_per_atom": 36, "magnetic_order": "ferrimagnetic", "kind_of_order_is_decided_in_this_method": false}, "notes_on_the_results": {"notes": ["By Löwdin's projections, Ni2's d orbitals hold 8.71 electrons, and dxy + dx²−y² − (dxz + dyz)/2 − dz² is −0.02, with z along the axis of Vzz. These counts move charge from anions to cations, so they compare only between sites with like neighbours, and to about 0.03 electron. A positive imbalance makes Vzz more positive, but uneven p orbitals, which aren't counted, often outweigh it.", "The gradient at Ni2 is less sure than the known error says. In our repeats of gradients over 0.3 × 10²¹ V/m² that passed our other checks, our DFT code's and VASP's sizes differed by over a quarter at 17 of 48 sites of Ni and 12 of 44 of Ir, against 4% of all others.", "At Se1 and Se2, a coarser mesh of k-points may change the gradient by up to a quarter, or by 0.04 × 10²¹ V/m² where it is small.", "The remaining notes are on the crystal's structure and ground state.", "The magnetic order is undecided, since the lowest states are too close to rank with confidence. DFT often gives a metal weak moments that the real one lacks, so this one's may not be real."]}, "run_times": {"this_property": ["Our DFT code, r²SCAN single point with electric field gradients (14 atoms, 9×9×9 k-mesh, spin-polarised): 2.6 min on 16 vCPUs (Intel Xeon).", "Our DFT code, r²SCAN single point with electric field gradients (14 atoms, 7×7×7 k-mesh, spin-polarised): 3.2 min on 4 vCPUs (Intel Xeon).", "Our DFT code, r²SCAN single point (14 atoms, 7×7×7 k-mesh, spin-polarised): 5.3 min on 4 vCPUs (Intel Xeon).", "Together these used 76 vCPU-minutes."]}}